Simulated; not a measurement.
{"formula": "MgAuZn2", "space_group": "Cmcm", "property": "relaxed structure and formation energy", "method": {"name": "r²SCAN", "program": "our DFT code", "known_error": "On alloys and other crystals with few anions or none in our tests, it missed measured formation enthalpies by 0.05 eV per atom and volumes by 1.5% on average. Its competing phases and elements may have used any of our builds. Put on one zero, their energies agreed within 0.13 meV per atom in nine of ten, but about one magnetic run in fifty ended in another state."}, "notes": ["The values with spin–orbit coupling rest on a further run, with no atom moved. All the others leave it out. In our tests on six compounds, our DFT code and VASP differed by 0.01 eV per atom on average in the coupling's effect on the formation energy.", "The hull is built from a list of measured and predicted phases of these elements, in the same method. Most of those were relaxed by a learned potential and then loosely by DFT, which in a few left the potential's cell as it was.", "In our tests the cohesive energies of 22 transition metals missed by 0.4 eV per atom on average, and a compound carries its elements' errors in proportion.", "The states at the Fermi level are averaged over about 0.1 eV.", "The formation energy is relative to hcp Mg, fcc Au and hcp Zn.", "Our list of phases has no other structure of this formula, so none was compared."], "values": {"formation_energy_eV_per_atom": -0.275, "energy_above_hull_meV_per_atom": 41, "cohesive_energy_eV_per_atom": 2.29, "band_gap_eV": 0.0, "states_at_fermi_level_per_eV_per_atom": 0.3, "unenhanced_sommerfeld_coefficient_mJ_per_K2_per_mol_of_atoms": 0.71, "density_g_per_cm3": 8.41, "volume_Å3_per_atom": 17.37, "magnetic_order": "none", "formation_energy_with_spin_orbit_eV_per_atom": -0.29, "band_gap_with_spin_orbit_eV": 0.0, "states_at_fermi_level_with_spin_orbit_per_eV_per_atom": 0.3, "dimensions_of_bonding": 3, "is_polar": false, "nearest_neighbours_Å": {"Zn–Zn": 2.56, "Au–Zn": 2.63, "Mg–Au": 2.7}, "neighbours": {"Mg": "3 Au (1 at 2.70 and 2 at 2.77 Å) and 10 Zn (2 at 3.04, 4 at 3.08 and 4 at 3.17 Å)", "Au": "6 Zn (2 at 2.63 and 4 at 2.65 Å) and 3 Mg (1 at 2.70 and 2 at 2.77 Å)", "Zn": "4 Zn (1 at 2.56, 1 at 2.74 and 2 at 3.13 Å), 3 Au (1 at 2.63 and 2 at 2.65 Å) and 5 Mg (1 at 3.04, 2 at 3.08 and 2 at 3.17 Å)"}, "shortest_distances_of_other_pairs_Å": {"Mg–Mg": 3.88}, "lowest_mixture_of_other_formulas": [{"formula": "MgAuZn", "space_group": "Cmcm", "share_of_atoms": 0.75, "formation_energy_eV_per_atom": -0.421, "structure_is_from": "Alexandria"}, {"formula": "Zn", "share_of_atoms": 0.25}], "energy_above_that_mixture_meV_per_atom": 41}, "structure": {"cell": {"a": 4.175, "b": 9.021, "c": 7.378}, "sites": [["Mg", "4c", 0, 0.0675, 0.25], ["Au", "4c", 0, 0.7687, 0.25], ["Zn", "8f", 0, 0.3683, 0.064]], "relaxed_in": "r²SCAN", "before_relaxation": {"source": "a calculated one from the Alexandria database", "space_group": "Cmcm", "cell": {"a": 4.066, "b": 9.316, "c": 7.663}, "sites": [["Mg", "4c", 0, 0.067, 0.25], ["Au", "4c", 0, 0.7729, 0.25], ["Zn", "8f", 0, 0.369, 0.0553]]}}, "notes_on_the_results": {"notes": ["DFT reaches this structure both by itself and after a learned potential has taken the relaxation's first steps. No distortion of lower symmetry was looked for, except any that an order of spins or orbitals brings, so the crystal may be unstable against one.", "No lower state came from starting with parallel spins."]}, "run_times": {"relaxation_and_ground_state": ["The learned potential PET-MAD, first guess at the structure, which DFT may not use (8 atoms): 11 s on 4 vCPUs (AMD EPYC).", "Our DFT code, r²SCAN single point, 6 runs (8 atoms): from 10 s (240 k-points, light settings) to 24 s (800 k-points) on 4 vCPUs (Intel Xeon), summing to 91 s.", "Our DFT code, r²SCAN relaxation, 3 runs (8 atoms): from 13 s (288 k-points, 9 steps) to 21 s (800 k-points, 5 steps) on 16 vCPUs (Intel Xeon), summing to 54 s.", "Our DFT code, r²SCAN relaxation (8 atoms, 120 k-points, 5 steps): 11 s on 4 vCPUs (Intel Xeon).", "Our DFT code, r²SCAN single point with band energies (8 atoms, 400 k-points, bands at 292 k-points): 7 s on 16 vCPUs (Intel Xeon).", "Our DFT code, r²SCAN single point with density of states (8 atoms, 144 k-points, 1,152-point k-mesh for the density of states): 29 s on 4 vCPUs (Intel Xeon).", "Our DFT code, r²SCAN+SOC single point with density of states (8 atoms, 144 k-points, 1,152-point k-mesh for the density of states): 57 s on 16 vCPUs (Intel Xeon).", "Together these used 41 vCPU-minutes."]}}